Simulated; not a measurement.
{"formula": "NiCu7", "space_group": "Fm-3m", "property": "relaxed structure and formation energy", "method": {"name": "r²SCAN", "program": "dft", "known_error": "On alloys and other crystals with few anions or none in our tests, it missed measured formation enthalpies by 0.05 eV per atom and volumes by 1.5% on average. Its competing phases and elements may have used one too. Put on one zero, their energies agreed within 0.13 meV per atom in nine of ten, but about one magnetic run in fifty ended in another state."}, "notes": ["A learned potential took the relaxation's first steps, and DFT finished it. No distortion of lower symmetry was looked for, except any that an order of spins or orbitals brings, so the crystal may be unstable against one.", "The hull is built from a list of measured and predicted phases of these elements, in the same method. Most of those were relaxed by a learned potential and then loosely by DFT, which in a few left the potential's cell as it was.", "In our tests the cohesive energies of 22 transition metals missed by 0.4 eV per atom on average, and a compound carries its elements' errors in proportion.", "The states at the Fermi level are averaged over about 0.1 eV.", "A label such as Cu1 counts that element's sites, in the structure's order.", "The formation energy is relative to ferromagnetic fcc Ni and fcc Cu.", "Our list of phases has no other structure of this formula, so none was compared."], "values": {"formation_energy_eV_per_atom": 0.006, "energy_above_hull_meV_per_atom": 6, "cohesive_energy_eV_per_atom": 3.98, "band_gap_eV": 0.0, "states_at_fermi_level_per_eV_per_atom": 0.3, "unenhanced_sommerfeld_coefficient_mJ_per_K2_per_mol_of_atoms": 0.7, "density_g_per_cm3": 9.27, "volume_Å3_per_atom": 11.28, "magnetic_order": "none", "dimensions_of_bonding": 3, "is_polar": false, "nearest_neighbours_Å": {"Cu–Cu": 2.52, "Ni–Cu": 2.52}, "neighbours": {"Ni": "12 Cu at 2.52 Å [cuboctahedron]", "Cu1": "12 Cu at 2.52 Å [cuboctahedron]", "Cu2": "2 Ni at 2.52 Å and 10 Cu at 2.52 Å [cuboctahedron]"}, "lowest_mixture_of_other_formulas": [{"formula": "Cu", "share_of_atoms": 0.875}, {"formula": "Ni", "share_of_atoms": 0.125}], "energy_above_that_mixture_meV_per_atom": 6}, "structure": {"cell": {"a": 7.119}, "sites": [["Ni", "4a", 0, 0, 0], ["Cu", "4b", 0.5, 0.5, 0.5], ["Cu", "24d", 0, 0.25, 0.25]], "relaxed_in": "r²SCAN", "before_relaxation": {"source": "a calculated one from the Alexandria database", "space_group": "Fm-3m", "cell": {"a": 7.217}, "sites": [["Ni", "4a", 0, 0, 0], ["Cu", "4b", 0.5, 0.5, 0.5], ["Cu", "24d", 0, 0.25, 0.25]]}}, "notes_on_the_results": {"notes": ["The relaxed crystal is itself among the listed phases, one from Alexandria.", "No lower state came from starting with parallel or opposed spins."]}, "run_times": {"relaxation_and_ground_state": ["The learned potential PET-OMat, first guess at the structure, which DFT may not use (8 atoms): 8 s on 4 vCPUs (AMD EPYC).", "r²SCAN single point, 10 runs: from 3 s (8 atoms, 7×7×7 k-mesh, light settings) to 26 s (16 atoms, 256 k-points, spin-polarised, light settings) on 4 vCPUs, summing to 90 s.", "r²SCAN relaxation (8 atoms, 432 k-points, 7 steps): 7 s on 4 vCPUs (AMD EPYC 9R45).", "r²SCAN single point with band energies (8 atoms, 8×8×8 k-mesh, bands at 96 k-points): 12 s on 4 vCPUs (Intel Xeon 6975P-C).", "Together these used 7.8 vCPU-minutes."]}}